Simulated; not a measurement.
{"formula": "La3RhZn", "space_group": "Fmmm", "property": "electric field gradients and quadrupole couplings", "method": {"name": "r²SCAN", "program": "dft", "known_error": "In our tests on 74 crystals, none a known magnet or with a U, 83 quadrupole couplings lay typically 10% from the measured ones, but small ones can be far off, and in four salts with nearly degenerate d orbitals Fe's Mössbauer splittings were mostly 1.6 to 3 times too large."}, "notes": ["The gradients are for atoms at rest. Vzz is the tensor's principal value of largest size. A coupling is the size of eQVzz/h, for the isotope's tabulated quadrupole moment Q (Stone, IAEA, INDC(NDS)-0833, 2021). A site's number counts its element's sites in the structure's order.", "The gradients are those of the magnetic state, whose order, uneven filling of the orbitals or slight distortion can give a site a gradient or an asymmetry that the structure's symmetry forbids. Where it makes a site's atoms differ, the largest is given. An NQR line leaves out the hyperfine field of that order, which would split it."], "caution": "Some of these results are doubtful; see the notes after them.", "values": {"sites": {"La1": {"Vzz_1e21_V_per_m2": -4.75, "asymmetry": 0.5, "Vzz_axis": "along a", "isotope": "139La", "quadrupole_coupling_size_MHz": 23.7, "highest_NQR_line_MHz": 4.94}, "La2": {"Vzz_1e21_V_per_m2": 2.98, "asymmetry": 0.86, "Vzz_axis": "towards a neighbouring La", "isotope": "139La", "quadrupole_coupling_size_MHz": 14.9, "highest_NQR_line_MHz": 2.93}, "Rh": {"Vzz_1e21_V_per_m2": 3.46, "asymmetry": 0.76}, "Zn": {"Vzz_1e21_V_per_m2": -0.91, "asymmetry": 0.87, "isotope": "67Zn", "quadrupole_coupling_size_MHz": 2.7, "highest_NQR_line_MHz": 0.728}}}, "structure": {"cell": {"a": 6.663, "b": 9.656, "c": 16.564}, "sites": [["La", "8i", 0, 0, 0.2013], ["La", "16m", 0, 0.1932, 0.403], ["Rh", "8f", 0.25, 0.25, 0.25], ["Zn", "8g", 0.1846, 0, 0]], "relaxed_in": "r²SCAN", "starting_structure": "a calculated one from the Alexandria database"}, "ground_state": {"method": "r²SCAN", "program": "dft", "energy_above_hull_meV_per_atom": 47, "magnetic_order": "ferromagnetic", "kind_of_order_is_decided_in_this_method": false}, "notes_on_the_results": {"notes": ["At Rh and Zn, a coarser mesh of k-points may change the gradient by up to a quarter, or by 0.04 × 10²¹ V/m² where it is small.", "Where the asymmetry is near 1, Vzz's sign and axis say little.", "The remaining notes are on the crystal's structure and ground state.", "DFT often gives a metal weak moments that the real one lacks, so this one's may not be real."]}, "run_times": {"this_property": ["r²SCAN single point with electric field gradients, 2 runs (10 atoms, spin-polarised): 1.8 min (720 k-points) and 3.3 min (1,500 k-points) on 16 vCPUs (AMD EPYC)."]}}